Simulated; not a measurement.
{"formula": "Sc2ON", "space_group": "C2/c", "property": "Bader charges", "method": {"name": "r²SCAN, with Bader's analysis of the density", "program": "our DFT code", "known_error": "In our tests on over 100 crystals, our DFT code's and VASP's mean charges of an element differed by 0.01 e in the median, and by about 0.3 e at most, in perchlorates, where our DFT code's match a calculation with all the electrons."}, "notes": ["A Bader charge is not an oxidation state: in a salt it's usually smaller, and in an alloy it also counts how the atoms share the space.", "Our own script averages the atoms' charges, and gives any maximum of the density on a bond between two like atoms of a non-metal or metalloid to those atoms.", "Electrons between the atoms, as in an electride, count as an atom's unless the density has a maximum there."], "values": {"mean_charges_e": {"Sc": 1.76, "O": -1.53, "N": -1.99}, "mean_basin_volumes_Å3": {"Sc": 9.1, "O": 12.6, "N": 13.9}}, "structure": {"cell": {"a": 6.32, "b": 12.624, "c": 5.473, "beta": 125.14}, "sites": [["Sc", "8f", 0.2375, 0.0625, 0.2398], ["Sc", "8f", 0.2446, 0.1876, 0.7394], ["O", "4e", 0, 0.4378, 0.25], ["O", "4e", 0, 0.6872, 0.25], ["N", "4e", 0, 0.188, 0.25], ["N", "4e", 0, 0.9371, 0.25]], "relaxed_in": "r²SCAN", "starting_structure": "a calculated one from the Alexandria database"}, "ground_state": {"method": "r²SCAN", "program": "our DFT code", "energy_above_hull_meV_per_atom": 0, "magnetic_order": "none"}, "run_times": {"this_property": ["Our DFT code, r²SCAN single point with Bader charges (16 atoms, 480 k-points): 14 s on 16 vCPUs (AMD EPYC)."]}}